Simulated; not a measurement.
{"material": "amorphous SiO₂/largely crystalline HfO₂ with an oxide layer of 50% Dy and 50% Sm", "family": "dipole layers between amorphous silica and largely crystalline hafnia", "design": {"dopant": "Dy", "codopant": "Sm", "share": 50}, "added_cations_1e14_per_cm2": {"Dy": 3.63, "Sm": 3.63}, "method": "Learned potentials made this structure. NEP89 quenched the two films, and PET-MAD relaxed them, and then, with every mass set to 25 u, melted the middle of the stack at 5000 K, held it at 3200 K for 4.5 ps, cooled it to 1400 K in 9 ps and then to 100 K, and relaxed it. r²SCAN in our DFT code at 500 eV (PAW, Γ point, dipole correction) then relaxed it for up to 12 steps, towards 0.12 eV/Å. Atoms tagged 0 stayed where the potentials put them, and those tagged 2 moved as one body. The undoped stacks' and crystalline oxides' values were calculated beforehand in our DFT code, with the same PAW files. A threshold shift is the vacuum step of a blank, which is the same stack with a layer of HfO₂, less this stack's. The learned potential is poor for open 4f shells, so it melted Y in place of Dy, and only the DFT relaxation tells the two apart. There Dy is trivalent, with its 4f electrons held in the core, so their levels are left out of the gap. The learned potential is poor for open 4f shells, so it melted Y in place of Sm, and only the DFT relaxation tells the two apart. There Sm is trivalent, with its 4f electrons held in the core, so their levels are left out of the gap.", "check_against_measurements": "This method missed its check: for six elements, differences between mean shifts were 0.32 V off, where 0.25 was allowed and predicting no change gives 0.44. That supports a large change's direction, and not its size. The other quantities are unchecked. Measured with Dy alone, in other stacks: about −0.25 V from a 1 nm cap, of which an unknown share reached the interface (Van Elshocht et al., Journal of Vacuum Science and Technology B 27, 209, 2009). No measured shift was compared for Sm.", "limits": "There is no silicon channel, gate metal or fixed charge, and the layer was put at the interface by hand. The potentials have no explicit long-range electrostatics. PET-MAD's energies favour large dipoles more than r²SCAN's do, so it probably exaggerates differences between layers. The slab's free faces can set its gap. The melt's height is fixed by an assumed volume for each oxide, which the added thickness mostly repeats.", "note": "This is one small glass. Its step scatters from glass to glass by 0.6 to 1.2 V, depending on the layer, so only the mean of many is a prediction. A state's shares are as our DFT code divides it among the atoms, and another division would give other shares.", "caution": "Some of these results are doubtful; see the notes after them.", "zero_of_the_shifts": "The blank only adds HfO₂ to HfO₂, which should shift nothing, yet its vacuum step lies 0.26 ± 0.05 V from that of the stack with no layer, for an unknown cause. So the zero of these shifts is unsure by about that much, and those from the blank were mostly more negative than the measured ones.", "threshold_shift_of_all_cells_V": {"mean": -0.524, "standard_error": 0.077, "cells": 128, "mean_from_the_stack_with_no_layer": -0.259}, "r2SCAN": {"vacuum_step_hafnia_less_silica_eV": 0.229, "slab_gap_eV": 3.398, "highest_filled_state_shares": {"O": 0.95, "Si": 0.0, "Hf": 0.05, "Dy": 0.0, "Sm": 0.0}, "lowest_empty_state_shares": {"O": 0.65, "Si": 0.33, "Hf": 0.0, "Dy": 0.0, "Sm": 0.01}, "threshold_shift_V": -1.519, "largest_force_left_eV_per_angstrom": 0.165, "dopants": {"Dy": {"effective_coordination_number": 5.71, "oxygen_bond_angstrom": 2.287, "share_of_its_oxygens_on_Si": 0.59, "share_of_its_oxygens_on_Hf": 0.41}, "Sm": {"effective_coordination_number": 5.8, "oxygen_bond_angstrom": 2.375, "share_of_its_oxygens_on_Si": 0.37, "share_of_its_oxygens_on_Hf": 0.53}}, "Si_O_Si_bridges": 41, "oxygens_on_one_Si": 13, "O_O_bonds": 0}, "structure_from_the_learned_potentials": {"cell_angstrom": [10.5, 10.5, 29.0], "elements": "O O O Si O Si Si Si Si O O O Si O O Si O O Si O Si O O Si O Si O Si O Si O O O O O Si O O Si O Si O O O O O O Si O O O O O O O Si O Si Si Si Si O Si O O O O O Si O O O O Hf O Hf Hf O O O O O O O O O Hf Hf O O O Hf O Hf O O O O Hf O Hf O O O Hf O Hf Hf O O O O Hf Hf Hf O Hf Hf O Hf O O O Hf Hf Hf O O O Hf O Hf O O O O O O O O Hf O O O O O Dy O O Sm Sm O Dy Sm O O O O O O Sm Dy Dy O", "tags": "10100111100101111100001100001000111111010101001000010001111010110101010022122122122221112121112222212211211121221221111211112212122111212111122211111111111111111111", "positions_angstrom": [[2.981, 5.828, 9.877], [8.64, 5.703, 7.565], [2.317, 9.997, 9.463], [5.654, 4.928, 6.756], [6.681, 10.021, 8.865], [5.995, 0.953, 9.165], [1.659, 2.572, 13.765], [5.989, 7.428, 10.14], [1.731, 4.919, 9.285], [6.353, 4.644, 8.202], [8.553, 8.902, 7.447], [1.354, 2.095, 12.198], [1.719, 0.686, 8.546], [9.526, 2.356, 11.113], [9.666, 7.71, 11.721], [7.442, 9.137, 13.976], [4.665, 0.567, 10.053], [10.149, 10.23, 12.536], [2.967, 1.622, 5.977], [2.766, 3.223, 5.666], [8.082, 9.222, 8.945], [2.188, 3.916, 8.035], [7.44, 7.842, 9.626], [0.641, 2.586, 10.848], [8.873, 7.211, 5.418], [7.969, 4.474, 8.412], [9.904, 9.843, 5.406], [2.728, 4.519, 6.62], [7.955, 2.987, 14.832], [0.227, 0.651, 5.947], [0.451, 7.987, 6.788], [4.494, 1.259, 5.484], [5.576, 4.048, 13.996], [9.1, 9.777, 10.066], [8.195, 4.283, 10.0], [3.714, 7.06, 9.1], [1.176, 1.752, 9.614], [9.717, 1.38, 15.711], [8.563, 2.838, 6.024], [3.281, 9.558, 11.993], [8.208, 5.837, 5.995], [7.02, 1.892, 10.013], [2.876, 1.287, 7.571], [5.97, 8.603, 14.369], [8.455, 3.114, 7.638], [5.592, 3.574, 5.89], [0.292, 3.385, 14.136], [9.53, 8.482, 6.234], [0.432, 0.506, 7.563], [6.58, 5.996, 5.947], [1.726, 0.815, 5.285], [4.292, 8.434, 9.921], [4.114, 5.325, 6.881], [0.811, 6.047, 8.574], [7.326, 1.817, 5.609], [9.199, 9.213, 11.659], [5.703, 7.032, 11.615], [3.607, 9.876, 10.464], [4.077, 4.28, 14.625], [1.43, 6.865, 7.322], [7.985, 2.896, 10.84], [1.761, 5.754, 6.171], [7.165, 3.921, 13.746], [0.976, 4.142, 10.471], [8.563, 4.352, 5.339], [7.976, 5.255, 13.509], [5.712, 1.647, 7.723], [5.262, 6.653, 8.888], [5.797, 2.002, 6.152], [7.69, 9.386, 12.357], [2.737, 7.598, 7.952], [9.898, 2.016, 5.643], [8.369, 3.218, 21.901], [9.842, 10.217, 23.286], [0.692, 9.198, 15.831], [9.844, 3.217, 23.286], [2.005, 8.467, 22.183], [7.039, 8.509, 20.054], [0.638, 4.965, 23.654], [3.118, 6.717, 21.898], [10.161, 6.066, 15.782], [5.839, 6.719, 21.704], [8.697, 1.469, 23.715], [3.446, 4.967, 23.712], [8.367, 6.72, 21.902], [3.841, 3.725, 16.113], [4.863, 3.885, 19.84], [2.858, 10.345, 19.261], [0.638, 8.468, 23.657], [7.121, 4.812, 20.072], [5.838, 10.218, 21.705], [6.023, 10.253, 19.467], [3.246, 3.383, 18.825], [2.995, 6.898, 19.075], [0.592, 3.217, 21.698], [5.886, 1.467, 23.661], [3.12, 3.218, 21.898], [8.698, 8.47, 23.715], [4.592, 3.216, 23.288], [4.463, 8.964, 18.936], [7.255, 1.469, 22.19], [3.445, 1.468, 23.711], [3.51, 7.226, 17.225], [1.999, 1.476, 20.158], [7.257, 4.968, 22.188], [6.453, 10.267, 17.541], [6.726, 6.758, 19.118], [9.739, 10.286, 19.551], [0.589, 10.216, 21.699], [4.768, 5.839, 19.349], [0.59, 6.718, 21.699], [8.698, 4.97, 23.714], [10.383, 6.455, 19.636], [7.253, 8.469, 22.191], [2.007, 4.966, 22.183], [9.01, 10.19, 17.664], [4.334, 2.218, 17.322], [0.834, 0.541, 16.619], [8.305, 2.793, 17.475], [4.589, 10.217, 23.289], [0.939, 10.271, 18.52], [9.885, 1.865, 19.698], [1.847, 5.201, 20.043], [8.258, 3.103, 19.395], [2.006, 1.468, 22.182], [9.843, 6.718, 23.286], [2.245, 8.47, 20.09], [5.887, 4.967, 23.658], [7.36, 1.296, 20.058], [4.59, 6.716, 23.289], [5.841, 3.217, 21.704], [7.618, 1.122, 16.458], [9.904, 4.398, 19.343], [2.997, 0.562, 17.261], [3.445, 8.467, 23.71], [9.837, 8.37, 19.902], [0.637, 1.468, 23.654], [4.519, 1.071, 19.394], [3.334, 8.714, 14.903], [5.895, 3.119, 18.46], [1.13, 3.164, 19.359], [3.117, 10.218, 21.899], [8.366, 10.218, 21.902], [5.885, 8.467, 23.664], [6.634, 7.472, 17.276], [5.757, 1.687, 16.091], [1.604, 9.52, 13.646], [1.671, 1.169, 14.612], [3.71, 5.856, 14.499], [1.843, 7.099, 15.8], [8.981, 7.888, 16.809], [8.645, 6.505, 18.529], [4.932, 8.782, 16.56], [4.319, 7.597, 13.317], [0.874, 2.693, 17.413], [3.016, 3.414, 13.701], [8.551, 8.121, 14.604], [1.314, 7.384, 13.661], [1.091, 6.826, 18.124], [7.715, 0.12, 14.622], [9.852, 3.767, 16.177], [9.236, 1.533, 13.604], [9.739, 6.533, 13.548], [7.42, 2.949, 12.353]]}, "structure_after_r2SCAN": {"cell_angstrom": [10.5, 10.5, 29.0], "elements": "O O O Si O Si Si Si Si O O O Si O O Si O O Si O Si O O Si O Si O Si O Si O O O O O Si O O Si O Si O O O O O O Si O O O O O O O Si O Si Si Si Si O Si O O O O O Si O O O O Hf O Hf Hf O O O O O O O O O Hf Hf O O O Hf O Hf O O O O Hf O Hf O O O Hf O Hf Hf O O O O Hf Hf Hf O Hf Hf O Hf O O O Hf Hf Hf O O O Hf O Hf O O O O O O O O Hf O O O O O Dy O O Sm Sm O Dy Sm O O O O O O Sm Dy Dy O", "tags": "10100111100101111100001100001000111111010101001000010001111010110101010022122122122221112121112222212211211121221221111211112212122111212111122211111111111111111111", "positions_angstrom": [[3.04, 5.777, 9.835], [8.64, 5.703, 7.565], [2.246, 9.979, 9.44], [5.654, 4.928, 6.756], [6.681, 10.021, 8.865], [5.978, 0.941, 9.158], [1.81, 2.84, 13.656], [6.266, 7.162, 10.089], [1.752, 4.928, 9.272], [6.353, 4.644, 8.202], [8.553, 8.902, 7.447], [1.307, 2.197, 12.185], [1.719, 0.686, 8.546], [9.529, 2.37, 10.962], [9.761, 7.894, 11.592], [7.572, 9.382, 13.83], [4.619, 0.52, 9.944], [10.222, 10.424, 12.429], [2.967, 1.622, 5.977], [2.766, 3.223, 5.666], [8.082, 9.222, 8.945], [2.188, 3.916, 8.035], [7.622, 7.752, 9.556], [0.643, 2.624, 10.795], [8.873, 7.211, 5.418], [7.969, 4.474, 8.412], [9.904, 9.843, 5.406], [2.728, 4.519, 6.62], [8.073, 3.211, 14.749], [0.227, 0.651, 5.947], [0.451, 7.987, 6.788], [4.494, 1.259, 5.484], [5.731, 4.327, 13.819], [9.124, 9.887, 9.961], [8.166, 4.32, 9.992], [3.668, 7.135, 9.193], [1.242, 1.793, 9.596], [9.902, 1.709, 15.553], [8.563, 2.838, 6.024], [3.275, 9.983, 12.036], [8.208, 5.837, 5.995], [6.971, 1.914, 10.01], [2.876, 1.287, 7.571], [6.084, 8.905, 14.209], [8.455, 3.114, 7.638], [5.592, 3.574, 5.89], [0.509, 3.741, 14.018], [9.53, 8.482, 6.234], [0.432, 0.506, 7.563], [6.58, 5.996, 5.947], [1.726, 0.815, 5.285], [3.906, 8.331, 10.273], [4.114, 5.325, 6.881], [0.811, 6.047, 8.574], [7.326, 1.817, 5.609], [9.292, 9.394, 11.567], [5.9, 6.85, 11.54], [3.51, 9.929, 10.474], [4.196, 4.516, 14.353], [1.43, 6.865, 7.322], [7.983, 2.902, 10.795], [1.761, 5.754, 6.171], [7.316, 4.117, 13.629], [0.957, 4.182, 10.445], [8.563, 4.352, 5.339], [8.223, 5.369, 13.303], [5.712, 1.647, 7.723], [5.256, 6.894, 8.854], [5.797, 2.002, 6.152], [7.761, 9.581, 12.198], [2.737, 7.598, 7.952], [9.898, 2.016, 5.643], [8.692, 3.602, 21.693], [10.165, 10.601, 23.078], [0.823, 9.51, 15.722], [10.167, 3.601, 23.078], [2.328, 8.851, 21.974], [7.358, 8.887, 19.854], [0.961, 5.349, 23.445], [3.441, 7.101, 21.69], [10.356, 6.424, 15.629], [6.162, 7.103, 21.496], [9.02, 1.853, 23.506], [3.769, 5.351, 23.504], [8.69, 7.104, 21.694], [3.917, 3.948, 15.822], [5.145, 4.19, 19.605], [3.144, 10.7, 19.089], [0.96, 8.852, 23.448], [7.438, 5.147, 19.866], [6.161, 10.602, 21.497], [6.316, 10.602, 19.275], [3.489, 3.758, 18.606], [3.316, 7.255, 18.921], [0.915, 3.601, 21.49], [6.209, 1.851, 23.453], [3.443, 3.602, 21.689], [9.021, 8.854, 23.506], [4.915, 3.6, 23.08], [4.753, 9.312, 18.776], [7.578, 1.853, 21.982], [3.768, 1.852, 23.503], [3.847, 7.514, 17.076], [2.338, 1.86, 19.965], [7.58, 5.352, 21.98], [6.82, 10.514, 17.37], [6.999, 7.109, 18.954], [10.012, 10.669, 19.466], [0.912, 10.6, 21.491], [5.05, 6.161, 19.212], [0.913, 7.102, 21.491], [9.022, 5.354, 23.505], [10.675, 6.83, 19.449], [7.576, 8.853, 21.983], [2.33, 5.35, 21.974], [9.379, 10.673, 17.527], [4.511, 2.532, 17.098], [0.977, 0.869, 16.558], [8.5, 3.069, 17.371], [4.912, 10.601, 23.081], [1.213, 10.634, 18.445], [10.206, 2.245, 19.602], [2.136, 5.57, 19.857], [8.614, 3.465, 19.258], [2.329, 1.852, 21.974], [10.166, 7.102, 23.077], [2.539, 8.832, 19.905], [6.21, 5.351, 23.45], [7.657, 1.659, 19.854], [4.913, 7.1, 23.08], [6.164, 3.601, 21.496], [7.823, 1.452, 16.298], [10.226, 4.75, 18.962], [3.242, 0.821, 17.1], [3.768, 8.851, 23.502], [10.121, 8.736, 19.69], [0.96, 1.852, 23.445], [4.828, 1.446, 19.144], [3.477, 9.012, 14.795], [6.064, 3.531, 18.123], [1.455, 3.531, 19.181], [3.44, 10.602, 21.69], [8.689, 10.602, 21.694], [6.208, 8.851, 23.455], [6.83, 7.792, 17.136], [5.904, 1.862, 15.92], [1.669, 9.839, 13.625], [1.86, 1.494, 14.571], [3.794, 6.079, 14.251], [2.09, 7.313, 15.664], [9.232, 8.344, 16.662], [8.915, 6.874, 18.386], [5.145, 9.148, 16.39], [4.327, 7.911, 13.072], [1.138, 2.944, 17.264], [3.186, 3.628, 13.375], [8.681, 8.334, 14.392], [1.51, 7.692, 13.45], [1.393, 7.196, 17.971], [7.942, 0.345, 14.484], [10.054, 4.143, 16.116], [9.415, 1.794, 13.496], [9.93, 6.749, 13.423], [7.507, 3.02, 12.317]]}, "notes_on_the_results": {"known_limit": "Where our DFT code holds a lanthanide's 4f shell in the core, it uses pslibrary's PAW files with an added f projector. That projector was set by agreement with VASP, so a repeat in VASP isn't wholly independent. "}, "run_times": ["melt and quench of 2 cells with the learned potential PET-MAD, 64 runs (164 atoms): 3,714 to 6,602 s each on 4 vCPUs (AMD EPYC).", "r²SCAN relaxation in our DFT code, 128 runs (164 atoms): 125 to 1,239 s each on 16 vCPUs (AMD EPYC, Intel Xeon).", "HSE06 single point in our DFT code, 4 runs (164 atoms): 522 to 854 s each on 16 vCPUs (AMD EPYC, Intel Xeon)."]}